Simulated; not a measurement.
{"formula": "FeO(OH)", "space_group": "Pnma", "property": "altermagnetism and spin splitting", "method": {"name": "r²SCAN+U (U = 2.5 eV on Fe)", "program": "dft", "known_error": "Its classing of a given order agreed with a second analysis for all 137 antiferromagnets in our tests, so it is as sure as the calculated order and structure."}, "notes": ["The remaining notes are on the crystal's structure and ground state.", "In our tests on oxides, the gap in r²SCAN with a U missed measured ones by 0.5 eV on average, and was about as often too wide as too narrow.", "r²SCAN+U can choose the wrong magnetic order, or give one to a crystal that really has none."], "structure": {"cell": {"a": 9.986, "b": 3.027, "c": 4.615}, "sites": [["Fe", "4c", 0.1464, 0.25, 0.0522], ["O", "4c", 0.3013, 0.25, 0.8001], ["O", "4c", 0.4458, 0.25, 0.3038], ["H", "4c", 0.414, 0.25, 0.1021]], "relaxed_in": "r²SCAN+U (U = 2.5 eV on Fe)", "starting_structure": "a measured one from the Crystallography Open Database"}, "values": {"is_altermagnet": false, "largest_spin_moment_within_a_sphere_μB": 3.92, "best_other_order_less_best_altermagnet_meV_per_magnetic_atom": -13}, "measured": ["Measured: ordered moment 4 μB (α (goethite), for Fe).", "Measured: ordered moment 3.64 μB (for Fe, at 65 K, by neutron diffraction, on a powder)."], "ground_state": {"method": "r²SCAN+U", "program": "dft", "energy_above_hull_meV_per_atom": 0, "magnetic_order": "antiferromagnetic"}, "notes_on_the_results": {"notes": ["In the calculated order, spins are parallel out to 3.03 Å, and opposed in all of the Fe–Fe pairs at 3.33 Å and in all at 3.45 Å. The real crystal's pattern can be another.", "It isn't an altermagnet, since an inversion takes one spin's atoms to the other's, which makes the two spins' bands the same at every k-point. Of the orders that were searched, the best altermagnet lies 13 meV per Fe higher. That compares the best order of each sort on the structure and k-points of the search's rougher runs, and so leaves out what each gains by relaxing."]}}